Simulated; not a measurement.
{"formula": "C6H7NS", "space_group": "Pc", "property": "band gap under pressure", "method": {"name": "r²SCAN+rVV10, from cells of slightly less and more volume with the shape and atoms relaxed, at 0 K", "program": "dft", "known_error": "In our tests of r²SCAN on nine mostly stiff crystals without moments, the gap's dE/d ln V was on average 1.0 eV from the measured one and its dE/dP 7 meV per GPa, though a soft crystal's error per GPa can be many times that."}, "notes": ["Its molecules, chains or layers are only weakly bound to one another, so the modulus, and any slope per GPa, is rough.", "The remaining notes are on the crystal's structure and ground state.", "In a crystal of molecules, the gap in r²SCAN+rVV10 was typically 35 to 45% narrower than by G₀W₀ in our tests."], "structure": {"cell": {"a": 7.101, "b": 5.887, "c": 7.346, "beta": 105.24}, "sites": [["C", "2a", 0, 0.0612, 0], ["C", "2a", 0.0396, 0.4242, 0.8631], ["C", "2a", 0.1225, 0.2402, 0.9777], ["C", "2a", 0.7225, 0.2541, 0.8033], ["C", "2a", 0.8016, 0.068, 0.9135], ["C", "2a", 0.8405, 0.4321, 0.7766], ["H", "2a", 0.06, 0.0831, 0.5879], ["H", "2a", 0.1318, 0.4367, 0.3416], ["H", "2a", 0.458, 0.1159, 0.6493], ["H", "2a", 0.466, 0.4119, 0.6509], ["H", "2a", 0.4492, 0.2621, 0.8431], ["H", "2a", 0.7077, 0.0706, 0.4319], ["H", "2a", 0.779, 0.4231, 0.1898], ["N", "2a", 0.5124, 0.2629, 0.7263], ["S", "2a", 0.3732, 0.2348, 0.0926]], "relaxed_in": "r²SCAN+rVV10", "starting_structure": "a measured one from the Crystallography Open Database"}, "values": {"gap_slope_with_pressure_meV_per_GPa": -213, "gap_slope_with_log_volume_eV": 2.03, "least_direct_gap_slope_with_log_volume_eV": 1.63, "hydrostatic_bulk_modulus_GPa": 9.5}, "ground_state": {"method": "r²SCAN+rVV10", "program": "dft", "energy_above_hull_meV_per_atom": 145, "band_gap_eV": 2.91, "magnetic_order": "none"}, "notes_on_the_results": {"notes": ["With 2% less and more volume (steps of 0.02 in ln V), and the shape and atoms relaxed, the pressure changes by +0.21 and −0.17 GPa, which is a bulk modulus of 9.5 GPa. Each 1% of volume changes a by 0.21%, b by −0.17% and c by 1.06%, and the angles too.", "The r²SCAN+rVV10 gap changes by −42 meV when squeezed and by +40 meV when stretched, so dE/d ln V is 2.03 eV and dE/dP is −213.0 meV per GPa.", "The least direct gap changes by −34 meV when squeezed and by +32 meV when stretched, so its dE/d ln V is 1.63 eV and its dE/dP is −170.4 meV per GPa.", "The remaining notes are on the crystal's structure and ground state.", "Its volume ends 5% smaller than in the measured structure from which it began. The calculation leaves out thermal and zero-point expansion.", "Another structure of this formula, in space group P2_1/c, made of separate C₆H₇NS molecules whose atoms are bonded differently, lies 8 meV per atom below the crystal."]}, "run_times": {"this_property": ["r²SCAN+rVV10 relaxation in a fixed cell, 9 runs (30 atoms, 150 k-points): from 14 s (4 steps) to 41 s (7 steps) on 16 vCPUs, summing to 3.3 min.", "r²SCAN+rVV10 single point with band energies, 3 runs (30 atoms, 36 k-points): from 6 s (bands at 28 k-points) to 9 s (bands at 52 k-points) on 16 vCPUs (AMD EPYC), summing to 23 s.", "Together these used 59 vCPU-minutes."]}}